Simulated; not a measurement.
{"formula": "Sr2Ca3P4", "space_group": "P2_1/c", "property": "large polarons", "method": {"name": "r²SCAN, by Fröhlich's model and Feynman's solution of it, from the band masses, the Born charges and the vibrations at Γ", "program": "dft", "known_error": "In our tests on six simple semiconductors and halides, the electrons' coupling lay within 20% of the value that follows from measurements in five (listed by Devreese, arXiv:cond-mat/0004497) and was half of it in CuCl (whose measured phonon we took from memory), and holes, edges of d or f bands and compounds of Pb, Bi or Po weren't tested."}, "notes": ["Masses are in electron masses, at the polar phonons' energy from each band edge, and α is the Fröhlich coupling. The model leaves out short-range forces, which can trap a carrier whatever its α.", "Here k is in the reciprocal vectors of the cell that is given.", "The remaining notes are on the crystal's structure and ground state.", "The gap in r²SCAN is typically 20 to 30% too narrow, by our tests."], "caution": "Some of these results are doubtful; see the notes after them.", "structure": {"cell": {"a": 8.281, "b": 7.725, "c": 7.675, "beta": 113.98}, "sites": [["Sr", "4e", 0.3084, 0.1805, 0.4505], ["Ca", "2a", 0, 0, 0], ["Ca", "4e", 0.2844, 0.6518, 0.2859], ["P", "4e", 0.0054, 0.106, 0.6074], ["P", "4e", 0.3939, 0.5364, 0.6762]], "relaxed_in": "r²SCAN", "starting_structure": "a guess, made by putting other elements into another crystal's structure, and relaxing or resizing it with learned potentials"}, "values": {"electron_frohlich_coupling": null, "electron_polaron_binding_meV": null, "electron_polaron_mass_m_e": null, "hole_frohlich_coupling": 1.51, "hole_polaron_binding_meV": 48, "hole_polaron_mass_m_e": 1.2, "mean_longitudinal_polar_phonon_meV": 31}, "ground_state": {"method": "r²SCAN", "program": "dft", "energy_above_hull_meV_per_atom": 0, "magnetic_order": "none"}, "notes_on_the_results": {"notes": ["ε∞ is 7.77 and ε₀ is 18.2, and 1/ε∞ − 1/ε₀, as a mean over directions, is 0.0738. The longitudinal polar modes that screen most lie between 21 and 39 meV.", "Electrons, at the zone-boundary point k = (0, 0.5, 0): the conductivity mass is 0.90, and α uses ⟨√m⟩² = 1.6, over 2 bands. Summed over the polar modes, α is 1.97, and with a mean phonon of 32 meV the length √(ħ/2mω) is 8.7 Å. The polaron is bound by 64.1 meV, and its mass is 1.4. With the band's anisotropy, the coupling adds to the polaron's mass, to first order, as α = 2.33 would in a round band. The bands' mixing, which is left out, would make the polaron heavier. By direction and band, the masses run from about 0.26 to 21 or more, so one mass stands for them only roughly. The conductivity mass and the polaron's mass are unsure, since they depend on how the band is interpolated and averaged between the calculated directions. The band is no ellipsoid, and by a rough estimate its warping could change the polaron's mass by over a fifth. None of these numbers for the electrons counts as a value, since in r²SCAN another valley, or a flat stretch of the band, lies within 0.05 eV of their edge, and the model leaves that out.", "Holes, at a point near k = (0.02, 0, −0.38): the conductivity mass is 0.89, and α uses ⟨√m⟩² = 0.93. Summed over the polar modes, α is 1.51, and with a mean phonon of 31 meV the length √(ħ/2mω) is 11.5 Å. The polaron is bound by 48.1 meV, and its mass is 1.2. With the band's anisotropy, the coupling adds to the polaron's mass, to first order, as α = 1.77 would in a round band. By direction and band, the masses run from about 0.40 to 2.1 or more, so one mass stands for them only roughly. Another valley at the zone-boundary point k = (0.5, 0, 0), 0.11 eV further from the gap, is left out.", "Each band within 0.12 eV of an edge is calculated out to 0.4 Å⁻¹ from it, and interpolated smoothly between the calculated directions. The conductivity mass is from the carriers' mean squared speed in those bands, by Boltzmann's weights. Their kT is set to two fifths of the phonons' energy, so that a parabolic band's current would be carried at that energy.", "For the coupling and the range of masses, a band is taken as a parabola in each direction, which understates α and the polaron's mass where it flattens further out. Where it doesn't reach the phonons' energy, the parabola is fitted where it comes nearest to that, and is rough. In the coupling, a split-off band counts by its Boltzmann factor at 300 K, or is left out if it's over 0.04 eV away and flat in some direction. A polaron's mass is the conductivity mass times the factor that Feynman's whole solution gives for the ellipsoid that best fits its band.", "With so narrow a calculated gap, ε∞ and a light band's mass can be far off, and the polarons' values with them."]}, "run_times": {"this_property": ["r²SCAN DFPT Γ-point phonons, permittivity and Born charges with their ground state (18 atoms, 48 k-points, further k-points of its own for the field's response): 1.9 min on 16 vCPUs (AMD EPYC).", "r²SCAN single point with band energies, 4 runs (18 atoms, 3×3×3 k-mesh): from 9 s (bands at 30 k-points) to 18 s (bands at 197 k-points) on 16 vCPUs (AMD EPYC), summing to 54 s.", "r²SCAN single point with band energies, 5 runs (18 atoms, 3×3×3 k-mesh): from 12 s (bands at 1 k-point) to 18 s (bands at 15 k-points) on 4 vCPUs (AMD EPYC), summing to 81 s.", "Together these used 50 vCPU-minutes."]}}